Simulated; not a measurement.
{"formula": "Ti5Co4Ir", "space_group": "P4/mmm", "property": "plasma frequency and Fermi velocity", "method": {"name": "r²SCAN", "program": "The DFT code and BoltzTraP2 26.3.1", "known_error": "In our tests on 28 metals, its plasma frequencies missed the measured ones by 13% in the median and were mostly too high, most of all in the magnets Fe and FeSn, at 1.7 and 2.6 times the measured."}, "notes": ["BoltzTraP2 interpolated the bands from 3472 irreducible k-points. The sums over the Fermi surface are at 300 K, without spin–orbit coupling. The plasma frequency is Drude's, unscreened. All electrons are taken to have one mean free path λ, which isn't calculated. Correlations that make electrons heavier are left out.", "These are the figures of the magnetic order that is given, and can change much with that order.", "The remaining notes are on the crystal's structure and ground state.", "r²SCAN puts the magnetic metals Cr, Fe and Co too low in energy beside many of their compounds, so one that has been made can seem unstable, most of all where that element is among its competing phases.", "r²SCAN can give a metal moments that are too large, or that the real one lacks, and can choose the wrong order."], "caution": "The crystal's structure or ground state is in some doubt; see the notes after the results.", "structure": {"cell": {"a": 2.997, "c": 15.217}, "sites": [["Ti", "1a", 0, 0, 0], ["Ti", "2g", 0, 0, 0.196], ["Ti", "2g", 0, 0, 0.3916], ["Co", "2h", 0.5, 0.5, 0.0973], ["Co", "2h", 0.5, 0.5, 0.2954], ["Ir", "1d", 0.5, 0.5, 0.5]], "relaxed_in": "r²SCAN", "starting_structure": "a calculated one from the Alexandria database"}, "values": {"plasma_frequency_eV": 3.23, "rms_fermi_velocity_1e5_m_per_s": 3.23, "resistivity_times_mean_free_path_1e-16_ohm_m2": 16.0, "lowest_plasma_frequency_eV": 1.7, "highest_plasma_frequency_eV": 3.77, "resistivity_times_mean_free_path_along_best_axis_1e-16_ohm_m2": 11.9, "resistivity_times_mean_free_path_along_worst_axis_1e-16_ohm_m2": 51.2}, "ground_state": {"method": "r²SCAN", "program": "dft", "energy_above_hull_meV_per_atom": 14, "magnetic_order": "antiferromagnetic", "kind_of_order_is_decided_in_this_method": false}, "notes_on_the_results": {"notes": ["The plasma frequency is 3.77 eV in the ab plane and 1.70 along c, with a root mean square of 3.23. On their own k-mesh, these sums have 0.52 states per eV and atom at the Fermi level.", "The resistivity times λ is 11.9 × 10⁻¹⁶ Ω m² in the ab plane and 51.2 along c, with a harmonic mean of 16.0.", "The remaining notes are on the crystal's structure and ground state.", "The magnetic order is undecided, since the lowest states are too close to rank with confidence."]}, "run_times": {"this_property": ["r²SCAN single point with band energies, 32 runs (20 atoms, 338 k-points, spin-polarised): from 35 s (bands at 45 k-points) to 98 s (bands at 290 k-points) on 16 vCPUs (AMD EPYC), summing to 39 min.", "BoltzTraP2, band interpolation and Boltzmann transport, 5 runs (20 atoms): from 4 s (24 bands, 45 irreducible k-points) to 20 s (26 bands, 1,380 irreducible k-points) on 4 vCPUs (AMD EPYC), summing to 45 s.", "BoltzTraP2, band interpolation and Boltzmann transport (20 atoms, 26 bands, 3,472 irreducible k-points): 93 s on 32 vCPUs (AMD EPYC).", "Together these used 11 vCPU-hours."]}}